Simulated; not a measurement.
{"formula": "CaY2O4", "space_group": "Cmcm", "property": "point defect", "of": {"defect": "Cl on O's site", "site": ["O", "8f", 0, 0.2673, 0.6133]}, "method": {"name": "r²SCAN supercell at one k-point, searched from several starting structures in PBEsol, corrected for its size, and set against HSE06's band edges", "program": "VASP 6.6.1, with our DFT code for the band edges and the permittivity, and pydefect 0.10.1 for the correction"}, "notes": ["Charges from +1 to −1 were calculated, in a supercell of 70 atoms whose images lie 9.9 Å apart. There, at one mean-value k-point, away from Γ, VASP relaxed twelve defect structures with PBEsol, and then, with r²SCAN, the best at each charge that the defect held. A relaxation stops, often at its first step in the second functional, once it is predicted to gain under 4 meV more in the first or 8 meV in the second, and that gain is counted. One that runs out of steps may have up to 50 meV left. The size correction (after Kumagai and Oba) uses a static permittivity of 17 to 45 by axis. Of three sites it is on the one that is lowest at a charge of +1, by 0.16 and 0.75 eV in PBEsol. Its other charges were started only there, and on another site its levels may differ.", "The remaining notes are on the crystal's structure and ground state.", "The gap in r²SCAN is typically 20 to 30% too narrow, by our tests."], "caution": "Some of these results are doubtful; see the notes after them.", "structure": {"cell": {"a": 3.299, "b": 10.991, "c": 10.884}, "sites": [["Ca", "4c", 0, 0.1122, 0.25], ["Y", "8f", 0, 0.3677, 0.0745], ["O", "4a", 0, 0, 0], ["O", "4c", 0, 0.4673, 0.25], ["O", "8f", 0, 0.2673, 0.6133]], "relaxed_in": "r²SCAN", "starting_structure": "a calculated one from the Materials Project"}, "values": {"host_band_gap_eV": 4.72, "stable_charges": [1, 0], "further_charges_may_be_stable": true, "transition_levels": [{"charges": "+1/0", "above_valence_band_eV": null, "below_conduction_band_eV": null}], "formation_energy_with_fermi_level_at_valence_band_top_eV": {"+1": -2.93, "0": null}, "formation_energy_with_fermi_level_in_mid_gap_eV": -0.57, "growth_for_these_energies": {"favours_the_defect": "most", "chemical_potentials_from_elements_at_0_K_eV": {"Cl": -4.15, "O": -6.44}, "in_equilibrium_with": ["the phases into which the crystal would decompose, in its place", "elemental Ca", "solid CaO from the Materials Project", "solid Ca₄OCl₆ from the Materials Project"]}}, "ground_state": {"method": "r²SCAN", "program": "our DFT code", "energy_above_hull_meV_per_atom": 74, "magnetic_order": "none"}, "notes_on_the_results": {"notes": ["Aligned by the mean electrostatic potential, HSE06's valence-band top lies 0.74 eV below r²SCAN's, and its conduction-band bottom 0.28 eV above r²SCAN's, whose gap is 3.70 eV with the supercell's settings. Unless it is said below, a deep level stays put while those edges move, so its depth changes by that edge's shift.", "The level (+1/0) isn't settled: at a charge of 0, the search for a trapped electron found only one that has at most a quarter of its orbital on any one atom, and whose depth this method can't give. Such a carrier can still be a small polaron that one atom shares with its neighbours. By r²SCAN or r²SCAN+rVV10, with the self-interaction taken out, most that we examined had over two thirds of their orbital on seven atoms. It isn't known whether the defect can turn negative.", "At a charge of +1, it has 3 Y at 2.66 to 2.70 Å, 2 Ca at 2.68 Å and 4 O at 2.80 to 3.18 Å, where O had 3 Y at 2.26 to 2.32 Å, 2 Ca at 2.59 Å and 3 O at 2.99 Å, and lies 0.3 Å off the site.", "These energies put the crystal 74 meV per atom above its competing phases of other formulas, so it is taken as level with them, which narrows the chemical potentials' range or fixes them.", "At a charge of −1 the extra electrons spread widely from each of the search's usual starting structures that settled in PBEsol, whose conduction band lies too low. So four distorted starting structures were relaxed again at a k-point where that band lies 0.67 eV higher. None gave a settled structure with those electrons localised in the gap. A DX centre isn't ruled out.", "These further numbers aren't settled. At a charge of 0 the search for a trapped electron found one that is bound by 0.33 eV, but only 20% of it lies on its leading atom. The distortion that traps the electron costs 0.71 eV, so that its light would peak at 3.68 eV.", "These numbers aren't settled, and are only for information. With the Fermi level at the valence-band top, the formation energy came out at 1.77 eV or less at a charge of 0. A bound isn't a run's energy, but that of the next charge with a weakly bound carrier added.", "Cl₂ and O₂ are taken as no richer than at 1000 K and 1 bar, and all else is at 0 K. With the Fermi level less than 2.93 eV above the valence-band top its energy is below zero, so it would form until it had pushed the Fermi level back. No growth is in equilibrium with so unstable a crystal. Its own atoms' chemical potentials are on average 0.07 eV higher than those that are used, and one element's may be many times that, which would shift the formation energies, but not the levels. The supercell's shape and volume were held, and the strain around this Cl reaches its images, so the formation energies may be too high or too low.", "Only the nearest neighbours are listed, so longer bonds may be left out. HSE06 often makes so wide a gap too narrow, by a few tenths of an eV or, in the widest, by over 2 eV, so levels may lie further from one edge or both than is given, and one just inside the true gap may be missed. The edges' error also passes into the formation energies of charged states, and of those with a shallow or localised carrier.", "The remaining notes are on the crystal's structure and ground state.", "Another structure of this formula, one from the Materials Project in space group Fd-3m, lies 17 meV per atom below the crystal."], "on_the_method": {"known_error": "Twenty donors' levels were 0.15 eV from measured ones on average, but the seven deeper than 0.1 eV were 0.4 off and the worst 1.4; formation energies were 0.5 eV off for Schottky and Frenkel pairs, nearly all in halides, and a like calculation of neutral oxygen vacancies was 0.8 eV off."}}, "run_times": {"this_property": ["Our DFT code, r²SCAN single point (14 atoms, 81 k-points): 7 s on 4 vCPUs (AMD EPYC).", "Our DFT code, HSE06 single point (14 atoms, 24 k-points): 10 s on 16 vCPUs (AMD EPYC).", "Our DFT code, r²SCAN single point with band energies (14 atoms, 96 k-points, bands at 4 k-points): 7 s on 4 vCPUs (AMD EPYC).", "Our DFT code, r²SCAN DFPT Γ-point phonons, permittivity and Born charges with their ground state (14 atoms, 81 k-points, further k-points of its own for the field's response): 35 s on 16 vCPUs (AMD EPYC).", "pydefect, finite-size charge corrections, 17 runs: 2 to 3 s each on 4 vCPUs (AMD EPYC), summing to 41 s.", "Its runs, timed or not, include those on the perfect crystal, and any on an element, but not those behind its hull of competing phases."]}}